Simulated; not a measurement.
{"formula": "AgInO2", "space_group": "R-3m", "property": "vacancy", "of": {"defect": "In vacancy", "ends_as": "Ag on In's site beside a vacancy of Ag", "charge": 0}, "method": {"name": "r²SCAN supercell, relaxed in a fixed cell", "program": "dft", "known_error": "In 25 pure metals the vacancy's energy was 0.3 eV from the measured one on average and up to 1.1 eV off, and five vacancies other than O's in compounds with a gap were 0.2 to 1.1 eV too low; no alloy or metallic compound was checked, and of magnetic compounds only two oxides, whose O vacancies were 0.3 and 0.9 eV too high."}, "notes": ["It is in a supercell of 72 atoms that repeats every 10.4 Å.", "In the compound the chemical potential of In is at most its element's, and wherever it is lower, the vacancy costs less by as much.", "Only the neutral defect was calculated, though in a crystal with a gap a charged one may cost less.", "The remaining notes are on the crystal's structure and ground state.", "r²SCAN puts Cu's and Ag's filled d levels too high, so such a compound's gap is typically 0.8 to 1.5 eV too narrow, and can close."], "caution": "Some of these results are doubtful; see the notes after them.", "values": {"formation_energy_with_its_atom_put_in_its_element_eV": 6.49, "the_same_with_no_atom_moved_eV": 9.35, "element_as": "tetragonal In (space group I4/mmm)", "change_of_net_moment_muB": 1.0}, "structure": {"cell": {"a": 3.284, "c": 18.951}, "sites": [["Ag", "3a", 0, 0, 0], ["In", "3b", 0, 0, 0.5], ["O", "6c", 0, 0, 0.11]], "relaxed_in": "r²SCAN", "starting_structure": "a measured one from the Crystallography Open Database"}, "ground_state": {"method": "r²SCAN", "program": "dft", "energy_above_hull_meV_per_atom": 0, "magnetic_order": "none"}, "notes_on_the_results": {"notes": ["Relaxing moves the nearest atoms: 6 O by between 0.16 Å inwards and 0.12 Å outwards. One Ag atom moves into the empty site and leaves its own, so the defect is an antisite beside a vacancy of Ag. The distances that shorten by 0.4 Å or more, to under 3.6 Å, are 1 Ag–O from 5.68 to 2.07 Å, 1 Ag–O from 4.64 to 2.10 Å, 1 Ag–O from 3.89 to 2.11 Å, 1 Ag–O from 4.64 to 2.29 Å, 1 Ag–O from 3.89 to 2.30 Å, 2 Ag–In from 3.68 to 3.24 Å and 4 more, which may include new bonds.", "The crystal's gap in r²SCAN is 0.73 eV, and the vacancy leaves 2.0 empty states in it, about 0.3 eV above the valence band. Further empty levels lie down to about 0.1 eV under the conduction band.", "Many real oxides, nitrides and halides trap a hole on one or two anions beside a cation's vacancy, and a functional without exact exchange tends to spread it. So such a vacancy's empty levels may lie much deeper in the gap, and nothing here shows that it is a shallow acceptor.", "A learned potential (PET-OMat) gave DFT its first guess, and found no other low minimum by pushing the atoms around this vacancy. Two further starting structures for DFT had a new bond between two of the vacancy's anions. Those gave no clearly lower form. The potential also relaxed nearby atoms of other elements into the empty site. Only its lowest result was a further starting structure for DFT, with one Ag moved in from 3.7 Å away. That led to the lowest form. No run began with a new bond between the anions around the site that the Ag left, which might lower the form with the moved Ag. A form with the site still empty could persist behind a barrier, which wasn't calculated. Such a search can miss a still lower form. Also relaxed: the same site from its first guess, 1.52 eV higher (its largest move is O's 0.29 Å and its highest filled level lies about 0.2 eV above the valence band); the same site from a starting structure with bonded anions, 2.92 eV higher (its largest move is O's 0.95 Å and its shortest new contact is O–O at 1.46 Å). Part of that comparison is only on the relaxation's coarser k-points."]}, "run_times": {"this_property": ["The learned potential PET-OMat, relaxations of a supercell with a vacancy (71 atoms, 1 defect position): 39 s on 16 vCPUs (Intel Xeon).", "r²SCAN relaxation in a fixed cell, 9 runs (12 k-points): from 50 s (71 atoms, 5 steps) to 3.1 min (72 atoms, 5 steps) on 16 vCPUs, summing to 16 min.", "r²SCAN single point, 13 runs (71 atoms, spin-polarised): from 49 s (12 k-points) to 5.8 min (48 k-points) on 16 vCPUs, summing to 24 min.", "r²SCAN single point, 7 runs: from 9 s (4 atoms, 216 k-points) to 15 min (71 atoms, 12 k-points, spin-polarised) on 4 vCPUs, summing to 37 min.", "Together these used 13 vCPU-hours.", "Its runs, timed or not, include those on the perfect crystal, but not any shared ones behind its element's energy.", "Besides those, the learned potential PET-OMat, relaxations with an atom of another element moved into the empty site: 10 min on 16 vCPUs (AMD EPYC), for 64 vacancies at once."]}}